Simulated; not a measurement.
{"material": "R3m NiS(02-21) on Pm-3m Fe₄N(110)", "family": "joints between two conductors", "design": {"substrate": "Fe4N", "film": "NiS", "fit": 1}, "method": "One abrupt interface between two stoichiometric slabs in vacuum, at 0 K, with the film strained to the substrate. Indices are on the axes of each space group's standard setting. Each crystal was relaxed beforehand in r²SCAN+rVV10 in VASP. The learned potential PET-MAD ranked its faces and endings, and with D3 chose the arrangement, and but for magnetic metals and some other magnets set the film's thinning and inner displacements and each slab's far face, which DFT holds as they are. r²SCAN+rVV10 in our DFT code (PAW, 480 eV, dipole correction) relaxed up to 6 Å on each side of the interface, and the same atoms of each slab alone, for up to three pairs of endings. The values are those of the pair with the highest work of separation less the cost of its two cuts, which is the potential's less what the bare slabs gain in DFT.", "check_against_measurements": {"summary": "The works were compared with published values for 30 pairs. The 6 pairs of solid elements, whose values rest on estimated surface energies, were 0.27 J/m² off (root mean square), but the 24 of a metal on a carbide, nitride or boride, mostly measured as liquid drops and then raised by 28% (the median by which the solid metals' calculated surface energies exceed their liquids' measured surface tensions), were 1.3 J/m² too high on average, and their differences hardly beat predicting none (1.15 against 1.26 J/m²). The work functions of 41 faces, nearly all of elements, were 0.31 eV off, and 0.11 eV too low on average. Works between other compounds, and the distance, are unchecked. About a fifth of the library was added after this comparison: most of its magnets, ordered alloys and semimetals, every crystal of over 24 atoms, and those with Pr, Nd or a noble gas.", "properties": {"work of separation": {"bar": "missed, with an error in a change of 1.18 J/m², against a bar of 0.45 and 1.44 for predicting no change", "least_change_taken_as_resolved": "1.45 J/m²"}, "contact potential": {"bar": "missed, with an error in a change of 0.41 eV, against a bar of 0.30 and 0.82 for predicting no change", "least_change_taken_as_resolved": "0.45 eV"}}}, "warnings": ["r²SCAN often makes a magnetic metal's moments too large, as it may Fe₄N's.", "Nothing tests how far the two crystals would react in time, or whether this interface could be grown. Other faces, endings or oxygen contents can give very different values."], "caution": "Some of these results are doubtful; see the notes after them.", "substrate": {"formula": "Fe4N", "space_group": "Pm-3m", "lattice_lengths_A": [3.789, 3.789, 3.789], "face": "(110)", "cells_in_the_ending": 1, "outer_planes_before_relaxing": "Fe₂, Fe₂N at 1.3 Å, Fe₂ at 2.7 Å", "on_the_relaxed_bare_face": "each element's outermost atom lies at a depth of 0.0 Å for Fe and 1.1 Å for N", "bare_work_function_eV": 4.02}, "film": {"formula": "NiS", "space_group": "R3m", "lattice_lengths_A": [9.471, 9.471, 3.118], "face": "(02-21)", "cells_in_the_ending": 1, "outer_planes_before_relaxing": "Ni, S₂ at 0.9 Å, Ni₂ at 1.2 Å, S at 1.7 Å", "on_the_relaxed_bare_face": "each element's outermost atom lies at a depth of 0.0 Å for S and 0.6 Å for Ni", "note": "The lattice lengths are the unstrained crystal's, and the bare levels the strained film's.", "bare_work_function_eV": 5.35}, "fit": "2 cells of NiS(02-21) on 3 of Fe₄N(110), with [01-1-4] along [1-11], in 60.9 Å² and 135 atoms; the film is strained by −2.0% and −4.5% in the plane and +3.5% along its normal", "values": {"work_of_separation_J_per_m2": 2.56, "shortest_distance_across_A": 2.25, "contact_potential_eV": 1.33}, "standard_errors": {}, "definitions": {"work_of_separation_J_per_m2": "The energy to part the interface into two relaxed slabs, with the film still strained.", "shortest_distance_across_A": "The shortest distance between an atom of the substrate and one of the film.", "contact_potential_eV": "The film's work function less the substrate's, on the bare faces that join."}, "search": ["the learned potential PET-MAD, with D3's dispersion, relaxed 32 placings of 3 pairs of endings, and has a work of separation of 4.50 J/m² for this one", "Fe₄N ends, before relaxing and in one cell of its face, in Fe₂, Fe₂N at 1.3 Å, Fe₂ at 2.7 Å", "NiS ends, before relaxing and in one cell of its face, in Ni, S₂ at 0.9 Å, Ni₂ at 1.2 Å, S at 1.7 Å", "the potential has no spin, and was given Cr in place of Fe", "in the search, magnetic Fe₄N kept its bulk's structure throughout"], "other_endings": ["in the same DFT with Fe₄N ending in Fe₂N, Fe₂ at 1.3 Å, Fe₂N at 2.7 Å, which ranks 0.65 J/m² behind: contact potential +1.34 eV and work of separation 1.90 J/m², with a bare work function of 4.01 eV for Fe₄N and Ni–N nearest across (its joined cell's furthest atom, of Ni, moved 1.38 Å; less sure, for a rearranged joined cell, a rearranged bare slab, the start of a reaction or of mixing and an unsettled relaxation)", "in the same DFT with Fe₄N ending in Fe, Fe₂N at 1.3 Å, Fe₂ at 2.7 Å (the cut goes through a plane of Fe₂, and leaves it partly filled, with Fe), which ranks 0.67 J/m² behind: contact potential +1.61 eV and work of separation 2.17 J/m², with a bare work function of 3.74 eV for Fe₄N and Ni–N nearest across (its joined cell's furthest atom, of S, moved 1.73 Å; less sure, for a rearranged joined cell, a rearranged bare slab, the start of a reaction or of mixing and an unsettled relaxation)"], "bonding": "shortest distance across 2.25 Å (S–Fe, the film's atom first); contacts within 1.17 times their covalent radii and 0.7 Å of both atoms' shortest: S–Fe 24.6 per nm² at 2.25–2.68 Å, Ni–Fe 19.7 per nm² at 2.45–2.98 Å", "magnetism": ["bulk Fe₄N is ferromagnetic, with 2.7 to 3.1 µB on Fe and 10.9 µB for each formula unit, which came lowest from 6 collinear starts in VASP's r²SCAN before it was relaxed, by 132 meV for each magnetic atom; longer and non-collinear orders weren't tried, and the real crystal's may differ", "in our DFT code's spheres, which differ from VASP's, its magnetic atoms nearest the interface have 2.6 to 3.0 µB on Fe, against 2.8 µB on Fe at the bare face; inside the slab they have 2.4 to 3.1 µB on Fe", "with spins started as in the bulk, the joined cell has 167.7 µB, and its parts 169.3"], "moments_of_the_structures_atoms_bohr_magnetons": [3.25, 2.59, 0.06, 2.53, 2.53, 3.11, 2.54, 0.09, 2.52, 2.52, 3.12, 2.5, 0.07, 2.45, 2.53, 3.1, 2.5, 0.07, 2.42, 2.55, 2.98, 2.56, 0.07, 3.0, 2.73, 3.25, 2.58, 0.06, 2.53, 2.53, 3.11, 2.54, 0.09, 2.52, 2.52, 3.12, 2.51, 0.07, 2.5, 2.52, 3.11, 2.45, 0.07, 2.47, 2.53, 2.9, 2.51, 0.1, 2.74, 2.86, 3.25, 2.58, 0.06, 2.53, 2.53, 3.11, 2.54, 0.09, 2.52, 2.52, 3.12, 2.51, 0.08, 2.48, 2.47, 3.11, 2.5, 0.07, 2.57, 2.48, 3.01, 2.6, 0.07, 2.55, 2.73, 0.01, -0.04, -0.01, -0.0, -0.0, 0.14, -0.0, 0.02, -0.02, -0.01, -0.0, 0.0, 0.0, -0.05, -0.07, -0.01, 0.0, 0.03, 0.01, -0.0, -0.08, -0.01, -0.04, 0.06, 0.05, 0.05, 0.04, 0.09, 0.06, -0.2, -0.01, 0.05, 0.03, 0.01, 0.01, -0.13, 0.01, 0.01, 0.03, -0.0, -0.0, -0.03, -0.0, 0.02, 0.02, 0.03, 0.0, 0.01, 0.0, 0.04, 0.49, 0.01, 0.01, -0.51, 0.03, 0.28, -0.12, 0.05, 0.02, 0.36], "structure": {"cell_A": [[3.789, 5.359, 0.0], [-7.579, 5.359, 0.0], [0.0, 0.0, 38.4]], "symbols": "Fe Fe N Fe Fe Fe Fe N Fe Fe Fe Fe N Fe Fe Fe Fe N Fe Fe Fe Fe N Fe Fe Fe Fe N Fe Fe Fe Fe N Fe Fe Fe Fe N Fe Fe Fe Fe N Fe Fe Fe Fe N Fe Fe Fe Fe N Fe Fe Fe Fe N Fe Fe Fe Fe N Fe Fe Fe Fe N Fe Fe Fe Fe N Fe Fe S Ni Ni S S Ni S Ni Ni S S Ni S Ni Ni S S Ni S Ni Ni S S Ni S Ni Ni S S Ni S Ni Ni S S Ni S Ni Ni S S Ni S Ni Ni S S Ni S Ni Ni S S Ni S Ni Ni S S Ni", "substrate_atoms": 75, "positions_from_the_learned_potential_A": [[-3.79, 8.04, 6.77], [-3.79, 5.36, 6.77], [-1.89, 5.36, 6.77], [-1.89, 9.38, 8.11], [-1.89, 6.7, 8.11], [-3.79, 5.36, 9.45], [-3.79, 8.04, 9.45], [-1.89, 8.04, 9.45], [-1.89, 6.7, 10.79], [-1.89, 9.38, 10.79], [-3.79, 8.04, 12.13], [-3.79, 5.36, 12.13], [-1.89, 5.36, 12.13], [-1.89, 9.38, 13.47], [-1.89, 6.7, 13.47], [-3.79, 5.36, 14.81], [-3.79, 8.04, 14.81], [-1.89, 8.04, 14.81], [-1.89, 6.7, 16.15], [-1.89, 9.38, 16.15], [-3.79, 8.04, 17.49], [-3.79, 5.36, 17.49], [-1.89, 5.36, 17.49], [-1.89, 9.38, 18.83], [-1.89, 6.7, 18.83], [-0.0, 2.68, 6.77], [0.0, 0.0, 6.77], [-5.68, 5.36, 6.77], [1.89, 4.02, 8.11], [-5.68, 6.7, 8.11], [0.0, 0.0, 9.45], [-0.0, 2.68, 9.45], [1.89, 2.68, 9.45], [-5.68, 6.7, 10.79], [1.89, 4.02, 10.79], [-0.0, 2.68, 12.13], [0.0, 0.0, 12.13], [-5.68, 5.36, 12.13], [1.89, 4.02, 13.47], [-5.68, 6.7, 13.47], [0.0, 0.0, 14.81], [-0.0, 2.68, 14.81], [1.89, 2.68, 14.81], [-5.68, 6.7, 16.15], [1.89, 4.02, 16.15], [-0.0, 2.68, 17.49], [0.0, 0.0, 17.49], [-5.68, 5.36, 17.49], [1.89, 4.02, 18.83], [-5.68, 6.7, 18.83], [0.0, 8.04, 6.77], [-0.0, 5.36, 6.77], [1.89, 5.36, 6.77], [-1.89, 4.02, 8.11], [1.89, 6.7, 8.11], [-0.0, 5.36, 9.45], [0.0, 8.04, 9.45], [-1.89, 2.68, 9.45], [1.89, 6.7, 10.79], [-1.89, 4.02, 10.79], [0.0, 8.04, 12.13], [-0.0, 5.36, 12.13], [1.89, 5.36, 12.13], [-1.89, 4.02, 13.47], [1.89, 6.7, 13.47], [-0.0, 5.36, 14.81], [0.0, 8.04, 14.81], [-1.89, 2.68, 14.81], [1.89, 6.7, 16.15], [-1.89, 4.02, 16.15], [0.0, 8.04, 17.49], [-0.0, 5.36, 17.49], [1.89, 5.36, 17.49], [-1.89, 4.02, 18.83], [1.89, 6.7, 18.83], [-3.29, 5.2, 31.63], [-3.2, 3.2, 30.93], [-5.2, 4.61, 30.94], [-1.08, 3.02, 30.97], [-6.08, 6.55, 30.97], [-2.41, 6.43, 30.04], [-4.26, 3.82, 29.09], [-6.12, 7.05, 28.72], [-0.59, 3.14, 28.72], [-3.99, 6.89, 28.33], [-1.45, 5.1, 28.33], [-3.45, 4.97, 27.37], [-1.47, 7.76, 26.67], [-1.47, 5.64, 26.11], [-3.47, 7.06, 26.11], [-5.02, 5.45, 25.77], [-2.47, 3.65, 25.77], [-4.47, 3.54, 24.96], [-2.35, 6.19, 24.07], [-2.45, 4.17, 23.37], [-4.43, 5.63, 23.72], [-0.31, 4.02, 23.05], [-5.16, 7.6, 23.29], [-1.08, 7.35, 22.87], [-3.56, 4.81, 19.85], [-5.1, 7.97, 21.1], [0.37, 4.11, 21.0], [-3.46, 8.04, 19.7], [-0.06, 5.83, 19.75], [-1.82, 5.41, 21.11], [2.4, 5.2, 31.63], [-5.1, 8.56, 30.93], [0.49, 4.61, 30.94], [-2.97, 8.38, 30.97], [-0.39, 6.55, 30.97], [-0.52, 1.07, 30.04], [1.42, 3.82, 29.09], [-0.44, 7.05, 28.72], [-2.49, 8.5, 28.72], [-2.09, 1.54, 28.33], [-7.14, 5.1, 28.33], [2.23, 4.97, 27.37], [0.42, 2.4, 26.67], [-7.16, 5.64, 26.11], [-1.58, 1.7, 26.11], [0.67, 5.45, 25.77], [-4.37, 9.01, 25.77], [1.25, 3.59, 24.73], [-0.61, 0.98, 24.06], [-4.22, 9.56, 23.57], [1.17, 5.71, 23.31], [-2.07, 9.22, 23.31], [-2.92, 2.37, 22.2], [0.46, 2.04, 22.49], [2.43, 4.76, 21.47], [0.06, 7.94, 20.1], [-4.65, 4.31, 21.62], [-0.26, 2.58, 19.66], [-5.91, 5.94, 20.97], [-0.16, 0.29, 19.99]], "relaxed_positions_A": [[-3.79, 8.04, 6.77], [-3.79, 5.36, 6.77], [-1.89, 5.36, 6.77], [-1.89, 9.38, 8.11], [-1.89, 6.7, 8.11], [-3.79, 5.36, 9.45], [-3.79, 8.04, 9.45], [-1.89, 8.04, 9.45], [-1.89, 6.7, 10.79], [-1.89, 9.38, 10.79], [-3.79, 8.04, 12.13], [-3.79, 5.36, 12.13], [-1.89, 5.36, 12.13], [-1.89, 9.38, 13.47], [-1.89, 6.7, 13.47], [-3.84, 5.37, 14.78], [-3.82, 8.06, 14.8], [-1.92, 8.09, 14.8], [-1.93, 6.73, 16.08], [-1.94, 9.45, 16.18], [-3.76, 8.16, 17.47], [-3.85, 5.53, 17.4], [-1.96, 5.44, 17.44], [-1.4, 9.64, 19.16], [-1.74, 7.09, 18.53], [0.0, 2.68, 6.77], [0.0, 0.0, 6.77], [-5.68, 5.36, 6.77], [1.89, 4.02, 8.11], [-5.68, 6.7, 8.11], [0.0, 0.0, 9.45], [0.0, 2.68, 9.45], [1.89, 2.68, 9.45], [-5.68, 6.7, 10.79], [1.89, 4.02, 10.79], [0.0, 2.68, 12.13], [0.0, 0.0, 12.13], [-5.68, 5.36, 12.13], [1.89, 4.02, 13.47], [-5.68, 6.7, 13.47], [-0.05, -0.02, 14.84], [-0.02, 2.65, 14.76], [1.87, 2.69, 14.82], [-5.71, 6.71, 16.16], [1.87, 3.93, 16.3], [-0.21, 2.7, 17.24], [-0.04, 0.12, 17.44], [-5.74, 5.44, 17.59], [2.55, 4.15, 19.07], [-5.98, 7.16, 18.65], [0.0, 8.04, 6.77], [0.0, 5.36, 6.77], [1.89, 5.36, 6.77], [-1.89, 4.02, 8.11], [1.89, 6.7, 8.11], [0.0, 5.36, 9.45], [0.0, 8.04, 9.45], [-1.89, 2.68, 9.45], [1.89, 6.7, 10.79], [-1.89, 4.02, 10.79], [0.0, 8.04, 12.13], [0.0, 5.36, 12.13], [1.89, 5.36, 12.13], [-1.89, 4.02, 13.47], [1.89, 6.7, 13.47], [0.01, 5.31, 14.79], [-0.03, 8.03, 14.73], [-1.92, 2.66, 14.8], [1.8, 6.64, 16.13], [-1.95, 4.12, 16.02], [-0.04, 8.15, 17.26], [-0.06, 5.35, 17.42], [1.84, 5.3, 17.61], [-2.12, 3.86, 18.55], [1.56, 6.77, 18.83], [-3.29, 5.39, 31.81], [-3.21, 3.39, 31.12], [-5.2, 4.8, 31.12], [-1.08, 3.21, 31.15], [-6.08, 6.74, 31.15], [-2.42, 6.62, 30.23], [-4.27, 4.02, 29.28], [-6.13, 7.24, 28.9], [-0.6, 3.33, 28.9], [-3.99, 7.09, 28.52], [-1.46, 5.3, 28.51], [-3.46, 5.16, 27.56], [-1.48, 7.95, 26.85], [-1.48, 5.83, 26.3], [-3.48, 7.25, 26.3], [-5.02, 5.65, 25.95], [-2.48, 3.84, 25.95], [-4.5, 3.73, 25.14], [-2.39, 6.39, 24.24], [-2.45, 4.29, 23.73], [-4.48, 5.81, 23.88], [-0.32, 4.2, 23.12], [-5.25, 7.78, 23.43], [-1.06, 7.58, 23.17], [-3.11, 4.89, 20.35], [-5.02, 8.14, 21.19], [0.54, 4.25, 20.96], [-3.24, 8.27, 19.82], [-0.34, 6.12, 20.13], [-1.56, 5.54, 21.86], [2.39, 5.39, 31.81], [-5.1, 8.75, 31.12], [0.48, 4.8, 31.12], [-2.98, 8.57, 31.15], [-0.4, 6.74, 31.15], [-0.52, 1.27, 30.23], [1.42, 4.02, 29.28], [-0.44, 7.24, 28.9], [-2.49, 8.69, 28.9], [-2.1, 1.73, 28.52], [-7.14, 5.3, 28.51], [2.23, 5.16, 27.56], [0.42, 2.59, 26.85], [-7.16, 5.83, 26.3], [-1.58, 1.89, 26.3], [0.66, 5.65, 25.95], [-4.37, 9.2, 25.95], [1.24, 3.75, 24.96], [-0.55, 1.16, 24.2], [-4.27, 9.73, 23.72], [1.17, 5.88, 23.61], [-2.1, 9.46, 23.46], [-2.89, 2.51, 22.52], [0.44, 2.18, 22.41], [2.47, 4.94, 21.63], [0.25, 8.12, 20.42], [-4.68, 4.52, 21.78], [-0.36, 2.88, 19.55], [-5.85, 6.15, 20.88], [-0.34, 0.88, 20.3]], "largest_force_eV_per_A": 0.255}, "notes_on_the_results": {"warnings": ["The joined cell has rearranged, moving an atom of Ni in NiS by 2.4 Å, and another search could end elsewhere.", "The crystals have begun to react or mix, and the values include that. These atoms have lost at least half of their shortest bonds to their own crystal, and are bonded to the other: 2 S of NiS (from Ni to Fe).", "Alone, the slab of NiS has rearranged, moving an atom of S by 1.2 Å. Its bare levels are that slab's, and the work is measured against it.", "Relaxation hadn't settled in the joined cell (0.26 eV/Å)."]}, "run_times": ["structure search with the learned potential PET-MAD and D3 (135 atoms): 313 s on 16 vCPUs (Intel Xeon).", "r²SCAN+rVV10 relaxation of a slab in our DFT code, 12 runs (60 to 135 atoms): 136 to 5,143 s each on 16 vCPUs (AMD EPYC, Intel Xeon).", "r²SCAN+rVV10 single point of a slab in our DFT code, 3 runs (135 atoms): 1,138 to 1,898 s each on 60 vCPUs (Intel Xeon).", "r²SCAN+rVV10 single point of a slab in our DFT code, 4 runs (60 to 75 atoms): 141 to 339 s each on 16 vCPUs (Intel Xeon).", "r²SCAN+rVV10 relaxation of a slab in our DFT code (135 atoms): 14,610 s on 16 vCPUs (Intel Xeon)."]}